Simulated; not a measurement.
{"material": "amorphous SiO₂/largely crystalline HfO₂ with an oxide layer of 50% Ge and 50% Lu, at 10.9×10¹⁴ cations/cm²", "family": "thinner and thicker dipole layers between amorphous silica and largely crystalline hafnia", "design": {"dopant": "Ge", "codopant": "Lu", "share": 50, "cations": 12}, "added_cations_1e14_per_cm2": {"Ge": 5.44, "Lu": 5.44}, "method": "Learned potentials made this structure. NEP89 quenched the two films, and PET-MAD relaxed them, and then, with every mass set to 25 u, melted the middle of the stack at 5000 K, held it at 3200 K for 4.5 ps, cooled it to 1400 K in 9 ps and then to 100 K, and relaxed it. r²SCAN at 500 eV (PAW, Γ point, dipole correction) then relaxed it for up to 12 steps, towards 0.12 eV/Å. Atoms tagged 0 stayed where the potentials put them, and those tagged 2 moved as one body. The undoped stacks' and crystalline oxides' values were calculated beforehand in the DFT code, with the same PAW files. A threshold shift is the vacuum step of a blank, which is the same stack with a layer of HfO₂, less this stack's. The blank's layer has as many cations as this one. What HSE06 adds to the blank is taken from a blank with eight. No cell was tested for whether bonds still join the silica to the hafnia.", "check_against_measurements": "At this dose the method failed its check. With La, Al and Y, mean shifts from the blank were 0.37 V off, where predicting no shift gives 0.29, though the three came out in the measured order. From the stack with no layer, which wasn't the check's zero, they were 0.20 V off. The measured values were interpolated or scaled from other doses, and the other elements and quantities are unchecked at this one. No measured shift was compared for Ge. No measured shift was compared for Lu.", "limits": "There is no silicon channel, gate metal or fixed charge, and the layer was put at the interface by hand. The potentials have no explicit long-range electrostatics. PET-MAD's energies favour large dipoles more than r²SCAN's do, so it probably exaggerates differences between layers. The slab's free faces can set its gap. The melt's height is fixed by an assumed volume for each oxide, which the added thickness mostly repeats.", "note": "This is one small glass. Its step scatters from glass to glass by 0.6 to 1.2 V, depending on the layer, so only the mean of many is a prediction. A state's shares are as the DFT code divides it among the atoms, and another division would give other shares.", "zero_of_the_shifts": "The blank only adds HfO₂ to HfO₂, which should shift nothing, yet its vacuum step lies 0.41 ± 0.05 V from that of the stack with no layer, for an unknown cause. So the zero of these shifts is unsure by about that much, and those from the blank were mostly more negative than the measured ones. This layer's mean shift is negative from the blank and positive from the stack with no layer, so the calculation doesn't show which way it moves a threshold.", "threshold_shift_of_all_cells_V": {"mean": -0.181, "standard_error": 0.082, "cells": 127, "mean_from_the_stack_with_no_layer": 0.219}, "r2SCAN": {"vacuum_step_hafnia_less_silica_eV": -1.49, "slab_gap_eV": 3.892, "highest_filled_state_shares": {"O": 0.92, "Si": 0.02, "Hf": 0.0, "Lu": 0.05, "Ge": 0.0}, "lowest_empty_state_shares": {"O": 0.6, "Si": 0.03, "Hf": 0.13, "Lu": 0.05, "Ge": 0.19}, "threshold_shift_V": 0.234, "largest_force_left_eV_per_angstrom": 0.11, "dopants": {"Ge": {"effective_coordination_number": 4.1, "oxygen_bond_angstrom": 1.772, "share_of_its_oxygens_on_Si": 0.17, "share_of_its_oxygens_on_Hf": 0.57}, "Lu": {"effective_coordination_number": 5.48, "oxygen_bond_angstrom": 2.215, "share_of_its_oxygens_on_Si": 0.3, "share_of_its_oxygens_on_Hf": 0.56}}, "Si_O_Si_bridges": 41, "oxygens_on_one_Si": 14, "O_O_bonds": 0}, "HSE06_on_that_structure": {"vacuum_step_hafnia_less_silica_eV": -1.564, "slab_gap_eV": 4.988}, "structure_from_the_learned_potentials": {"cell_angstrom": [10.5, 10.5, 30.0], "elements": "O Si Si O O Si Si O O Si O O Si O O O O O Si O O O O O O O O O Si O O Si O O O Si Si O O O Si O O O Si O O Si O O Si Si Si O Si O O O O Si O O Si Si Si O Si Si O O O O Hf Hf O Hf Hf O O O Hf Hf O O O O O O O O O O Hf O O O Hf Hf Hf O O O O O O Hf O Hf O O O O O O O O O Hf Hf Hf O O O Hf O O O Hf O O Hf Hf Hf O O Hf O O Hf O O Hf O Hf Lu Ge O Lu O O O Lu Ge O O O O O O Ge Ge O Lu O O Ge O O O O O Ge Lu O O O Lu", "tags": "100010111110100100110000101010101110111100001000010111000110101000100110121112112212122212122221121221112221121211222221211111121211212222111122111111111111111111111111111111111", "positions_angstrom": [[10.064, 0.098, 9.722], [2.773, 7.508, 5.9], [5.548, 6.995, 6.704], [3.584, 1.217, 7.645], [2.474, 0.986, 9.924], [3.217, 6.475, 8.41], [0.096, 4.963, 10.347], [2.977, 2.558, 11.922], [4.645, 10.091, 9.686], [5.981, 10.354, 10.62], [8.385, 2.504, 8.927], [2.497, 7.604, 7.5], [2.208, 1.131, 11.509], [8.548, 8.969, 5.742], [0.393, 4.509, 6.479], [9.131, 9.982, 12.248], [6.854, 7.806, 7.216], [10.115, 5.268, 8.842], [3.898, 0.935, 9.162], [6.842, 6.568, 17.201], [9.142, 8.653, 8.312], [6.147, 5.694, 5.943], [2.276, 0.732, 5.513], [8.913, 0.657, 7.279], [1.445, 4.041, 10.435], [10.33, 0.14, 5.135], [0.649, 1.182, 11.828], [8.212, 4.478, 7.186], [9.738, 0.566, 11.258], [4.796, 1.503, 5.363], [9.293, 4.209, 10.944], [2.027, 4.667, 6.432], [2.858, 6.717, 9.944], [8.614, 1.801, 11.357], [4.99, 2.047, 9.567], [0.05, 9.358, 8.733], [5.407, 3.591, 9.416], [0.358, 7.85, 18.872], [6.115, 9.02, 11.568], [2.28, 8.101, 12.018], [6.69, 4.342, 6.643], [7.545, 0.778, 5.019], [4.416, 7.71, 5.748], [2.776, 3.269, 6.023], [2.193, 0.514, 16.548], [5.593, 3.934, 7.786], [2.401, 5.958, 5.465], [9.656, 5.201, 7.294], [9.346, 6.672, 6.683], [4.516, 5.366, 16.305], [8.824, 0.057, 5.747], [2.898, 4.062, 11.176], [1.615, 7.441, 10.761], [0.952, 8.444, 9.678], [1.202, 10.078, 5.84], [2.55, 5.073, 7.921], [4.798, 6.534, 8.065], [0.454, 6.336, 11.1], [4.137, 4.318, 10.128], [6.364, 1.635, 5.776], [6.74, 3.768, 10.365], [6.475, 1.238, 7.358], [8.24, 3.091, 10.439], [3.366, 1.736, 6.13], [7.773, 1.135, 8.342], [0.888, 9.844, 7.431], [5.242, 6.667, 17.046], [8.456, 7.984, 7.008], [6.737, 3.186, 5.531], [3.007, 5.068, 12.395], [7.214, 0.195, 9.577], [1.851, 8.677, 5.247], [4.61, 3.159, 20.804], [4.591, 2.192, 24.555], [3.022, 1.11, 15.328], [8.08, 3.206, 20.794], [1.172, 8.562, 20.854], [2.84, 1.043, 24.979], [2.782, 2.012, 20.59], [10.11, 5.671, 17.162], [2.838, 10.109, 23.452], [6.343, 10.107, 23.45], [6.329, 4.304, 18.063], [4.59, 3.444, 22.974], [3.965, 4.304, 19.175], [6.343, 8.735, 24.92], [9.841, 8.734, 24.932], [8.102, 8.696, 22.969], [6.33, 7.296, 20.892], [2.838, 6.296, 24.981], [8.228, 7.145, 19.29], [4.591, 0.72, 23.164], [9.838, 4.854, 23.456], [8.09, 5.972, 23.161], [6.342, 1.042, 24.978], [9.875, 9.826, 21.322], [8.1, 8.466, 20.859], [4.59, 7.442, 24.552], [2.917, 5.964, 19.631], [1.082, 8.696, 22.969], [8.093, 3.446, 22.972], [9.816, 2.059, 21.218], [4.915, 8.134, 16.417], [6.447, 9.828, 21.26], [1.09, 0.723, 23.163], [2.837, 4.855, 23.459], [4.589, 5.969, 23.166], [1.064, 3.383, 20.84], [4.494, 10.262, 19.59], [6.342, 3.484, 24.926], [2.742, 9.9, 21.342], [8.093, 0.723, 23.16], [4.532, 7.032, 13.842], [8.4, 4.646, 19.276], [1.089, 3.445, 22.976], [2.836, 8.735, 24.92], [6.34, 6.294, 24.979], [8.093, 2.19, 24.554], [6.34, 4.856, 23.456], [6.646, 5.919, 19.438], [4.592, 8.694, 22.969], [6.071, 2.559, 16.163], [6.221, 0.063, 17.322], [4.764, 3.375, 17.53], [8.196, 9.884, 19.373], [2.882, 1.084, 17.924], [9.967, 7.308, 21.154], [8.092, 7.442, 24.552], [9.197, 2.868, 16.706], [9.836, 3.482, 24.93], [9.774, 0.673, 19.798], [3.689, 5.408, 14.204], [1.087, 7.443, 24.553], [2.701, 7.108, 21.242], [9.837, 6.29, 24.981], [9.841, 10.104, 23.454], [9.84, 1.039, 24.981], [1.088, 5.971, 23.165], [6.402, 0.572, 19.578], [9.878, 4.597, 21.281], [6.376, 2.014, 21.116], [9.895, 6.026, 19.62], [2.84, 3.485, 24.931], [1.09, 2.189, 24.558], [4.171, 8.665, 12.631], [1.211, 5.416, 16.513], [1.173, 4.979, 19.467], [7.795, 1.193, 16.288], [5.826, 0.924, 11.883], [7.524, 4.669, 14.834], [4.914, 3.578, 13.922], [4.269, 1.408, 13.608], [2.856, 0.471, 19.674], [0.382, 2.394, 19.016], [1.993, 9.352, 16.569], [2.244, 6.519, 17.493], [7.559, 9.72, 15.283], [2.859, 4.471, 21.337], [4.799, 6.676, 18.676], [6.535, 3.322, 14.564], [0.326, 2.612, 17.281], [5.118, 2.136, 19.012], [7.313, 10.332, 13.135], [1.632, 3.715, 16.843], [1.814, 5.669, 14.935], [1.755, 8.227, 17.859], [7.35, 1.791, 14.183], [2.821, 8.276, 19.222], [6.297, 4.558, 21.047], [0.607, 1.029, 16.564], [3.071, 0.132, 12.438], [5.895, 9.497, 15.916], [4.536, 8.517, 20.85], [1.156, 10.299, 19.464], [8.102, 1.842, 19.176], [5.156, 9.998, 14.348], [8.126, 4.843, 16.842]]}, "structure_after_r2SCAN": {"cell_angstrom": [10.5, 10.5, 30.0], "elements": "O Si Si O O Si Si O O Si O O Si O O O O O Si O O O O O O O O O Si O O Si O O O Si Si O O O Si O O O Si O O Si O O Si Si Si O Si O O O O Si O O Si Si Si O Si Si O O O O Hf Hf O Hf Hf O O O Hf Hf O O O O O O O O O O Hf O O O Hf Hf Hf O O O O O O Hf O Hf O O O O O O O O O Hf Hf Hf O O O Hf O O O Hf O O Hf Hf Hf O O Hf O O Hf O O Hf O Hf Lu Ge O Lu O O O Lu Ge O O O O O O Ge Ge O Lu O O Ge O O O O O Ge Lu O O O Lu", "tags": "100010111110100100110000101010101110111100001000010111000110101000100110121112112212122212122221121221112221121211222221211111121211212222111122111111111111111111111111111111111", "positions_angstrom": [[10.118, 0.137, 9.692], [2.773, 7.508, 5.9], [5.548, 6.995, 6.704], [3.584, 1.217, 7.645], [2.506, 1.029, 9.952], [3.217, 6.475, 8.41], [0.118, 4.995, 10.347], [3.039, 2.672, 11.897], [4.661, 10.119, 9.692], [6.02, 10.397, 10.588], [8.396, 2.499, 8.929], [2.497, 7.604, 7.5], [2.258, 1.242, 11.531], [8.548, 8.969, 5.742], [0.393, 4.509, 6.479], [9.274, 9.976, 12.207], [6.854, 7.806, 7.216], [10.115, 5.268, 8.842], [3.91, 0.965, 9.163], [7.095, 6.915, 17.008], [9.142, 8.653, 8.312], [6.147, 5.694, 5.943], [2.276, 0.732, 5.513], [8.913, 0.657, 7.279], [1.488, 4.106, 10.426], [10.33, 0.14, 5.135], [0.691, 1.29, 11.813], [8.212, 4.478, 7.186], [9.828, 0.593, 11.229], [4.796, 1.503, 5.363], [9.34, 4.192, 10.949], [2.027, 4.667, 6.432], [2.856, 6.721, 9.943], [8.641, 1.776, 11.348], [5.003, 2.077, 9.554], [0.05, 9.358, 8.733], [5.436, 3.614, 9.413], [0.668, 8.237, 18.717], [6.206, 9.113, 11.571], [2.338, 8.186, 11.984], [6.69, 4.342, 6.643], [7.545, 0.778, 5.019], [4.416, 7.71, 5.748], [2.776, 3.269, 6.023], [2.481, 0.899, 16.45], [5.593, 3.934, 7.786], [2.401, 5.958, 5.465], [9.656, 5.201, 7.294], [9.346, 6.672, 6.683], [4.749, 5.66, 16.18], [8.824, 0.057, 5.747], [2.946, 4.169, 11.148], [1.639, 7.476, 10.766], [0.957, 8.454, 9.675], [1.202, 10.078, 5.84], [2.55, 5.073, 7.921], [4.798, 6.534, 8.065], [0.474, 6.369, 11.11], [4.187, 4.382, 10.102], [6.364, 1.635, 5.776], [6.772, 3.77, 10.368], [6.475, 1.238, 7.358], [8.271, 3.09, 10.439], [3.366, 1.736, 6.13], [7.773, 1.135, 8.342], [0.888, 9.844, 7.431], [5.486, 6.971, 16.893], [8.456, 7.984, 7.008], [6.737, 3.186, 5.531], [3.088, 5.184, 12.354], [7.252, 0.179, 9.554], [1.851, 8.677, 5.247], [4.898, 3.552, 20.653], [4.882, 2.589, 24.391], [3.302, 1.521, 15.241], [8.37, 3.595, 20.639], [1.458, 8.945, 20.693], [3.131, 1.44, 24.815], [3.059, 2.409, 20.458], [10.349, 6.034, 17.037], [3.128, 10.506, 23.288], [6.634, 10.504, 23.286], [6.593, 4.679, 17.921], [4.881, 3.842, 22.81], [4.211, 4.653, 19.005], [6.634, 9.132, 24.756], [10.132, 9.131, 24.768], [8.392, 9.094, 22.805], [6.63, 7.688, 20.726], [3.129, 6.693, 24.817], [8.516, 7.546, 19.11], [4.882, 1.117, 23.0], [10.129, 5.251, 23.292], [8.381, 6.369, 22.997], [6.632, 1.44, 24.814], [10.161, 10.22, 21.159], [8.403, 8.858, 20.684], [4.881, 7.839, 24.388], [3.204, 6.332, 19.478], [1.373, 9.093, 22.805], [8.384, 3.844, 22.808], [10.109, 2.45, 21.065], [5.113, 8.438, 16.296], [6.757, 10.217, 21.11], [1.38, 1.12, 22.999], [3.128, 5.252, 23.295], [4.88, 6.366, 23.002], [1.35, 3.781, 20.674], [4.787, 10.672, 19.488], [6.633, 3.881, 24.762], [3.014, 10.296, 21.187], [8.383, 1.12, 22.996], [4.74, 7.207, 13.706], [8.677, 5.037, 19.12], [1.38, 3.842, 22.812], [3.127, 9.132, 24.756], [6.631, 6.691, 24.815], [8.383, 2.587, 24.39], [6.631, 5.253, 23.292], [6.942, 6.306, 19.276], [4.882, 9.092, 22.805], [6.392, 2.907, 16.076], [6.461, 0.394, 17.207], [5.036, 3.72, 17.397], [8.496, 10.277, 19.198], [3.182, 1.478, 17.809], [10.247, 7.7, 20.987], [8.383, 7.839, 24.388], [9.452, 3.198, 16.535], [10.127, 3.879, 24.766], [10.067, 1.069, 19.643], [3.88, 5.615, 14.1], [1.378, 7.84, 24.389], [2.983, 7.498, 21.09], [10.128, 6.688, 24.817], [10.131, 10.501, 23.29], [10.131, 1.436, 24.817], [1.379, 6.368, 23.001], [6.692, 0.968, 19.457], [10.16, 4.992, 21.116], [6.67, 2.408, 20.995], [10.173, 6.415, 19.444], [3.131, 3.882, 24.767], [1.38, 2.586, 24.394], [4.226, 8.845, 12.576], [1.451, 5.803, 16.383], [1.454, 5.374, 19.311], [8.048, 1.481, 16.152], [5.889, 1.025, 11.793], [7.766, 4.924, 14.646], [5.116, 3.81, 13.829], [4.474, 1.639, 13.477], [3.139, 0.864, 19.548], [0.662, 2.802, 18.859], [2.31, 9.741, 16.433], [2.52, 6.886, 17.349], [7.778, 9.982, 15.189], [3.157, 4.874, 21.177], [5.075, 7.009, 18.528], [6.764, 3.58, 14.422], [0.586, 2.987, 17.119], [5.421, 2.519, 18.894], [7.454, 10.482, 13.042], [1.876, 4.096, 16.666], [2.037, 6.077, 14.804], [2.07, 8.604, 17.709], [7.496, 2.007, 14.039], [3.14, 8.664, 19.065], [6.575, 4.956, 20.886], [0.893, 1.386, 16.464], [3.125, 0.287, 12.496], [6.117, 9.797, 15.831], [4.822, 8.886, 20.685], [1.442, 10.692, 19.312], [8.383, 2.239, 19.044], [5.352, 10.246, 14.268], [8.368, 5.169, 16.652]]}, "run_times": ["melt and quench of 2 cells with the learned potential PET-MAD, 64 runs (177 atoms): 4,263 to 6,006 s each on 4 vCPUs (AMD EPYC).", "r²SCAN relaxation, 127 runs (177 atoms): 154 to 1,325 s each on 16 vCPUs (AMD EPYC, Intel Xeon).", "HSE06 single point, 4 runs (177 atoms): 616 to 988 s each on 16 vCPUs (AMD EPYC, Intel Xeon).", "r²SCAN relaxation (177 atoms): 655 s on 16 vCPUs (Intel Xeon)."]}